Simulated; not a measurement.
{"formula": "Mg2NiRhP2", "space_group": "Ibam", "property": "electric field gradients and quadrupole couplings", "method": {"name": "r²SCAN", "program": "our DFT code", "known_error": "In our tests on 74 crystals, none a known magnet or with a U, 83 quadrupole couplings lay typically 10% from the measured ones, but small ones can be far off, and in four salts with nearly degenerate d orbitals Fe's Mössbauer splittings were mostly 1.6 to 3 times too large."}, "notes": ["The gradients are for atoms at rest. Vzz is the tensor's principal value of largest size. A coupling is the size of eQVzz/h, for the isotope's tabulated quadrupole moment Q (Stone, IAEA, INDC(NDS)-0833, 2021).", "The gradient at Ni is less sure than the known error says. In our repeats of gradients over 0.3 × 10²¹ V/m² that passed our other checks, our DFT code's and VASP's sizes differed by over a quarter at 17 of 48 sites of Ni and 12 of 44 of Ir, against 4% of all others.", "The gradients are those of the magnetic state, whose order, uneven filling of the orbitals or slight distortion can give a site a gradient or an asymmetry that the structure's symmetry forbids. Where it makes a site's atoms differ, the largest is given. An NQR line leaves out the hyperfine field of that order, which would split it."], "caution": "Some of these results are doubtful; see the notes after them.", "values": {"sites": {"Mg": {"Vzz_1e21_V_per_m2": -1.47, "asymmetry": 0.19, "Vzz_axis": "towards a neighbouring P", "isotope": "25Mg", "quadrupole_coupling_size_MHz": 7.07, "highest_NQR_line_MHz": 2.11}, "Ni": {"Vzz_1e21_V_per_m2": -2.21, "asymmetry": 0.89, "isotope": "61Ni", "quadrupole_coupling_size_MHz": 8.66, "highest_NQR_line_MHz": 4.87}, "Rh": {"Vzz_1e21_V_per_m2": -2.18, "asymmetry": 0.14}, "P": {"Vzz_1e21_V_per_m2": -4.16, "asymmetry": 0.22}}}, "structure": {"cell": {"a": 5.433, "b": 11.89, "c": 5.502}, "sites": [["Mg", "8j", 0.2467, 0.3342, 0], ["Ni", "4a", 0, 0, 0.25], ["Rh", "4b", 0.5, 0, 0.25], ["P", "8j", 0.2308, 0.1164, 0]], "relaxed_in": "r²SCAN", "starting_structure": "a calculated one from the Alexandria database"}, "ground_state": {"method": "r²SCAN", "program": "our DFT code", "energy_above_hull_meV_per_atom": 99, "magnetic_order": "antiferromagnetic", "kind_of_order_is_decided_in_this_method": false}, "notes_on_the_results": {"notes": ["At Ni, Rh and P, a coarser mesh of k-points may change the gradient by up to a quarter, or by 0.04 × 10²¹ V/m² where it is small.", "Where the asymmetry is near 1, Vzz's sign and axis say little.", "The remaining notes are on the crystal's structure and ground state.", "The magnetic order is undecided, since the lowest states are too close to rank with confidence. DFT often gives a metal weak moments that the real one lacks, so this one's may not be real."]}, "run_times": {"this_property": ["Our DFT code, r²SCAN single point with electric field gradients, 2 runs (24 atoms, spin-polarised): 93 s (252 k-points) and 3.6 min (576 k-points) on 16 vCPUs (Intel Xeon)."]}}